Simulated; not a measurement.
{"series": "Guests on O's site in SrBi2Ta2O9 (Cmc2_1)", "what_changes": "the guest", "about": "These values are gathered from the members' own records, and the series may have further members that aren't given here. A pair of members is compared in the methods that have both. The methods disagree on it if two put it in opposite orders, each by more than any stated margin, and it's otherwise too close to tell if one is within that margin. Signs are counted likewise. A percentage is null where the mean size is within the margin. Agreement between methods doesn't show that they're right.", "quantities": [{"quantity": "the donor level, at which it stops being positive, in eV below the conduction-band bottom", "methods_and_checks": ["Each member is one guest atom in a supercell at one k-point, corrected for the cell's size, and usually by a larger cell in r²SCAN, which in narrow gaps has four. With VASP its structures were searched for in PBEsol and relaxed in r²SCAN, with rVV10 where that is named. The hybrids HSE06 and DD-RSH-CAM, in our DFT code, start mainly from those and from each other's, and r²SCAN's levels are set against HSE06's band edges, so the three aren't independent. Spin–orbit coupling is left out. Where an element has several sites, members may be on different ones. A value that isn't settled is left out, and the members' own records have further doubts. On 104 measured levels r²SCAN was 14% of the gap off on average, which passed our mark. It missed on 3d metals on a site and in Ge. On 105 measured levels HSE06 was 13% of the gap off on average, which passed our mark. It missed on 3d metals on a site, on interstitials and in Ge. On 98 measured levels DD-RSH-CAM was 16% of the gap off on average, which passed our mark. It missed on 3d metals on a site, on interstitials, in Ge, on single acceptors, on interstitial hydrogen and on 3d metals. The tests of the method as it's run here weren't blind: the calculation, and our rules for which values count, were refined after results on those cases had been seen, though nothing was fitted to them. In earlier blind tests against measurement, all three passed our mark on hydrogen and missed it on single donors, and r²SCAN passed it on 3d metals and missed it on single acceptors. A level in the gap is never negative, so the tally of signs says nothing here."], "members": [{"member": "B", "note": "It is (+5/−3) in r²SCAN and HSE06. It isn't settled in DD-RSH-CAM.", "r²SCAN": 0.22, "HSE06": 0.15}, {"member": "C", "note": "It is (+6/−2) in each method.", "r²SCAN": 0.76, "HSE06": 0.64, "DD-RSH-CAM": 0.83}, {"member": "N", "note": "It is (+3/−1) in r²SCAN. It is (+5/−1) in HSE06. It isn't settled in DD-RSH-CAM.", "r²SCAN": 1.88, "HSE06": 1.75}, {"member": "P", "note": "It is (+7/−1) in r²SCAN and HSE06. It isn't settled in DD-RSH-CAM.", "r²SCAN": 0.6, "HSE06": 0.53}, {"member": "As", "note": "It is (+3/−1) in r²SCAN. It isn't settled in HSE06 and DD-RSH-CAM.", "r²SCAN": 1.06}, {"member": "Se", "note": "It is (+6/0) in r²SCAN and DD-RSH-CAM. It isn't settled in HSE06.", "r²SCAN": 1.72, "DD-RSH-CAM": 1.85}], "agreement": {"margin": 0.05, "all methods": {"on_each_member's_sign": {"agree": 5, "disagree": 0}, "on_each_pair's_order": {"agree": 7, "disagree": 0}}, "HSE06 against r²SCAN": {"on_each_member's_sign": {"agree": 4, "disagree": 0}, "on_each_pair's_order": {"agree": 6, "disagree": 0}, "mean_difference": -0.0975, "mean_absolute_difference_as_percent_of_the_mean_size": 11.3, "mean_absolute_difference_in_changes_between_members_as_percent_of_their_mean_size": 4.5}, "DD-RSH-CAM against r²SCAN": {"on_each_member's_sign": {"agree": 2, "disagree": 0}, "on_each_pair's_order": {"agree": 1, "disagree": 0}, "mean_difference": 0.1, "mean_absolute_difference_as_percent_of_the_mean_size": 8.1, "mean_absolute_difference_in_changes_between_members_as_percent_of_their_mean_size": 6.3}}}, {"quantity": "the acceptor level, at which it turns negative, in eV above the valence-band top", "methods_and_checks": ["Each member is one guest atom in a supercell at one k-point, corrected for the cell's size, and usually by a larger cell in r²SCAN, which in narrow gaps has four. With VASP its structures were searched for in PBEsol and relaxed in r²SCAN, with rVV10 where that is named. The hybrids HSE06 and DD-RSH-CAM, in our DFT code, start mainly from those and from each other's, and r²SCAN's levels are set against HSE06's band edges, so the three aren't independent. Spin–orbit coupling is left out. Where an element has several sites, members may be on different ones. A value that isn't settled is left out, and the members' own records have further doubts. On 104 measured levels r²SCAN was 14% of the gap off on average, which passed our mark. It missed on 3d metals on a site and in Ge. On 105 measured levels HSE06 was 13% of the gap off on average, which passed our mark. It missed on 3d metals on a site, on interstitials and in Ge. On 98 measured levels DD-RSH-CAM was 16% of the gap off on average, which passed our mark. It missed on 3d metals on a site, on interstitials, in Ge, on single acceptors, on interstitial hydrogen and on 3d metals. The tests of the method as it's run here weren't blind: the calculation, and our rules for which values count, were refined after results on those cases had been seen, though nothing was fitted to them. In earlier blind tests against measurement, all three passed our mark on hydrogen and missed it on single donors, and r²SCAN passed it on 3d metals and missed it on single acceptors. A level in the gap is never negative, so the tally of signs says nothing here."], "members": [{"member": "B", "note": "It is (+5/−3) in r²SCAN and HSE06. It isn't settled in DD-RSH-CAM.", "r²SCAN": 3.55, "HSE06": 3.61}, {"member": "C", "note": "It is (+6/−2) in each method.", "r²SCAN": 3.0, "HSE06": 3.12, "DD-RSH-CAM": 3.6}, {"member": "N", "note": "It is (+3/−1) in r²SCAN. It is (+5/−1) in HSE06. It isn't settled in DD-RSH-CAM.", "r²SCAN": 1.89, "HSE06": 2.0}, {"member": "P", "note": "It is (+7/−1) in r²SCAN and HSE06. It isn't settled in DD-RSH-CAM.", "r²SCAN": 3.17, "HSE06": 3.23}, {"member": "As", "note": "It is (+3/−1) in r²SCAN. It isn't settled in HSE06 and DD-RSH-CAM.", "r²SCAN": 2.71}, {"member": "Se", "note": "None is counted, though there may be one, in r²SCAN and DD-RSH-CAM. It isn't settled in HSE06."}], "agreement": {"margin": 0.05, "all methods": {"on_each_member's_sign": {"agree": 4, "disagree": 0}, "on_each_pair's_order": {"agree": 6, "disagree": 0}}, "HSE06 against r²SCAN": {"on_each_member's_sign": {"agree": 4, "disagree": 0}, "on_each_pair's_order": {"agree": 6, "disagree": 0}, "mean_difference": 0.0875, "mean_absolute_difference_as_percent_of_the_mean_size": 3.0, "mean_absolute_difference_in_changes_between_members_as_percent_of_their_mean_size": 4.5}}}, {"quantity": "formation energy from the elements at 0 K, with the Fermi level in mid-gap, in eV", "methods_and_checks": ["The guest comes from its element at 0 K, and any atom that it replaces returns to its own, so no compound limits their chemical potentials. The Fermi level is in the middle of HSE06's gap, and each method has its own lowest charge there. The elements have r²SCAN's structures and magnetic orders in each method, but for weak moments and moves worth under 0.05 eV, and any change that r²SCAN found in a larger supercell is added in each. Unless it's noted otherwise, the r²SCAN and rev-vdW-DF2 values are VASP's, shifted by our DFT code's difference from it on single points in r²SCAN. The HSE06 value comes from the same code and supercells as its levels, with no dispersion forces. The rev-vdW-DF2 value comes from single points in VASP on r²SCAN's structures and spins, at each charge within 0.5 eV of the lowest in r²SCAN. HSE06's and rev-vdW-DF2's formation energies haven't been checked against measurements."], "members": [{"member": "B", "note": "The shift of VASP's values is 0.37 eV downwards.", "r²SCAN": -2.24, "HSE06": -2.77, "rev-vdW-DF2": -1.74}, {"member": "C", "note": "The shift of VASP's values is 0.45 eV downwards.", "r²SCAN": -0.34, "HSE06": -1.06, "rev-vdW-DF2": -0.11}, {"member": "N", "note": "The charge in mid-gap is +3 in r²SCAN, −1 in rev-vdW-DF2.", "r²SCAN": 4.46, "rev-vdW-DF2": 4.41}, {"member": "P", "note": "The shift of VASP's values is 0.27 eV downwards.", "r²SCAN": -4.16, "HSE06": -4.75, "rev-vdW-DF2": -3.33}, {"member": "As", "note": "The shift of VASP's values is 0.39 eV downwards.", "r²SCAN": 0.2, "HSE06": -0.31, "rev-vdW-DF2": 0.78}], "agreement": {"margin": 0.1, "all methods": {"on_each_member's_sign": {"agree": 4, "disagree": 1}, "on_each_pair's_order": {"agree": 10, "disagree": 0}}, "rev-vdW-DF2 against r²SCAN": {"on_each_member's_sign": {"agree": 5, "disagree": 0}, "on_each_pair's_order": {"agree": 10, "disagree": 0}, "mean_difference": 0.418, "mean_absolute_difference_as_percent_of_the_mean_size": 19.2, "mean_absolute_difference_in_changes_between_members_as_percent_of_their_mean_size": 10.7}, "HSE06 against r²SCAN": {"on_each_member's_sign": {"agree": 3, "disagree": 1}, "on_each_pair's_order": {"agree": 6, "disagree": 0}, "mean_difference": -0.587, "mean_absolute_difference_as_percent_of_the_mean_size": 33.9, "mean_absolute_difference_in_changes_between_members_as_percent_of_their_mean_size": 4.6}}}, {"quantity": "its charge with the Fermi level in mid-gap", "methods_and_checks": ["Each member is one guest atom in a supercell at one k-point, corrected for the cell's size, and usually by a larger cell in r²SCAN, which in narrow gaps has four. With VASP its structures were searched for in PBEsol and relaxed in r²SCAN, with rVV10 where that is named. The hybrids HSE06 and DD-RSH-CAM, in our DFT code, start mainly from those and from each other's, and r²SCAN's levels are set against HSE06's band edges, so the three aren't independent. Spin–orbit coupling is left out. Where an element has several sites, members may be on different ones. A value that isn't settled is left out, and the members' own records have further doubts. On 104 measured levels r²SCAN was 14% of the gap off on average, which passed our mark. It missed on 3d metals on a site and in Ge. On 105 measured levels HSE06 was 13% of the gap off on average, which passed our mark. It missed on 3d metals on a site, on interstitials and in Ge. On 98 measured levels DD-RSH-CAM was 16% of the gap off on average, which passed our mark. It missed on 3d metals on a site, on interstitials, in Ge, on single acceptors, on interstitial hydrogen and on 3d metals. The tests of the method as it's run here weren't blind: the calculation, and our rules for which values count, were refined after results on those cases had been seen, though nothing was fitted to them. In earlier blind tests against measurement, all three passed our mark on hydrogen and missed it on single donors, and r²SCAN passed it on 3d metals and missed it on single acceptors. In the tallies, a charge of 0 or two equal charges count as too close to tell."], "members": [{"member": "B", "r²SCAN": 5.0, "HSE06": 5.0}, {"member": "C", "r²SCAN": 6.0, "HSE06": 6.0, "DD-RSH-CAM": 6.0}, {"member": "N", "r²SCAN": 3.0}, {"member": "P", "r²SCAN": 7.0, "HSE06": 7.0}, {"member": "As", "r²SCAN": 7.0, "HSE06": 7.0, "DD-RSH-CAM": 7.0}], "agreement": {"all methods": {"on_each_member's_sign": {"agree": 4, "disagree": 0}, "on_each_pair's_order": {"agree": 5, "disagree": 0, "too_close_to_tell": 1}}, "HSE06 against r²SCAN": {"on_each_member's_sign": {"agree": 4, "disagree": 0}, "on_each_pair's_order": {"agree": 5, "disagree": 0, "too_close_to_tell": 1}, "mean_difference": 0.0, "mean_absolute_difference_as_percent_of_the_mean_size": 0.0, "mean_absolute_difference_in_changes_between_members_as_percent_of_their_mean_size": 0.0}, "DD-RSH-CAM against r²SCAN": {"on_each_member's_sign": {"agree": 2, "disagree": 0}, "on_each_pair's_order": {"agree": 1, "disagree": 0}, "mean_difference": 0.0, "mean_absolute_difference_as_percent_of_the_mean_size": 0.0, "mean_absolute_difference_in_changes_between_members_as_percent_of_their_mean_size": 0.0}}}, {"quantity": "the distance from the guest to its nearest atom at that charge, in Å", "methods_and_checks": ["It is VASP's, in the first supercell, after a search in PBEsol, and wasn't checked against measurement. Each functional relaxes from the last one's structure, and stops once it's predicted to gain under 8 meV more (16 in r²SCAN, after its first step), so distances may be a few hundredths of an Å off its own minimum, or still the last one's."], "members": [{"member": "B"}, {"member": "C"}, {"member": "N"}, {"member": "P"}, {"member": "As"}]}]}